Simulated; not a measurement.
{"formula": "NaPtF5", "space_group": "C2/c", "property": "refractive index and optical absorption", "method": {"name": "r²SCAN by independent particles, moved to HSE06's gap, without excitons, local fields, phonons or spin–orbit coupling", "program": "dft", "known_error": "In our tests on 54 crystals with direct gaps over 1.2 eV, it missed the refractive index measured below the gap by 3% on average, while Abbe numbers were about a quarter too high, and absorption near the edge was often only half the measured."}, "notes": ["The onsets share the error of HSE06's gap. We have no test on such crystals, and in our tests on nine compounds of Pd, Pt or Ir without moments, none an oxide, fluoride or chloride, HSE06 missed the measured gap by 0.3 eV on average, either way.", "Coordinates of k are in the reciprocal axes of the conventional cell."], "caution": "Some of these results are doubtful; see the notes after them.", "values": {"refractive_index_at_long_wavelengths": 1.64, "electronic_permittivity": 2.69, "refractive_index_at_589_nm": 1.68, "refractive_index_at_589_nm_by_polarisation": {"nearly perpendicular to the bc plane": 1.64, "along b": 1.66, "at 5° from c": 1.75}, "birefringence_at_long_wavelengths": 0.073, "birefringence_at_589_nm": 0.117, "abbe_number": null, "onset_of_direct_absorption_at_1_per_μm_eV": 3.22, "onset_above_band_gap_eV": 0.75, "onset_of_direct_absorption_at_10_per_μm_eV": 3.62, "direct_absorption_at_589_nm_per_μm": 0, "efficiency_of_an_ideal_solar_cell_0.5_μm_thick_by_direct_absorption_percent": 4.1}, "structure": {"cell": {"a": 8.796, "b": 6.696, "c": 7.392, "beta": 112.22}, "sites": [["Na", "4e", 0, 0.4769, 0.25], ["Pt", "4a", 0, 0, 0], ["F", "4e", 0, 0.1018, 0.25], ["F", "8f", 0.0429, 0.2799, 0.974], ["F", "8f", 0.2301, 0.0617, 0.6277]], "relaxed_in": "r²SCAN", "starting_structure": "a calculated one from the Alexandria database"}, "ground_state": {"method": "r²SCAN", "program": "dft", "energy_above_hull_meV_per_atom": 39, "magnetic_order": "none"}, "notes_on_the_results": {"notes": ["Every transition is moved up by 1.60 eV, which makes the least direct gap 2.48 eV, as in HSE06. That is also its band gap.", "The transition across r²SCAN's least direct gap, at the zone-boundary point k = (1, 0, 0), is forbidden or nearly so: its Kane energy 2|p|²/m is under 0.01 eV. No transition at that point up to 3.0 eV higher has a mean Kane energy of 1 eV.", "Direct absorption that is under 1 per μm, but can still matter in a thick piece, begins at the least direct gap of 2.48 eV.", "Some polarisation reaches 1 per μm at 3.18 eV, and at 4.67 eV all of them do, a spread of 1.49 eV. The first polarisation lies at 8° from c and the last perpendicular to the bc plane, 80° apart.", "Up to 9 eV, the mean ε₂, smoothed by 0.1 eV, has peaks of 1.1 at 3.7 eV, 0.82 at 5.2 eV, 2.2 at 7.7 eV and 7.1 at 8.6 eV.", "The mean index rises by 0.0438 from 656 to 486 nm, for an Abbe number of 15.6, which doesn't count, since the crystal absorbs at or near those wavelengths.", "Sunlight (AM1.5G) offers 6.5 mA/cm² above the band gap of 2.48 eV, of which a film 500 nm thick on a mirror, with no reflection at its front, absorbs 2.1. With only the radiative loss of a perfect absorber with that gap, a film's efficiency would be 4.1%. That is as uncertain as the absorption near the edge.", "The shift exceeds the gap that it corrects, so the strength of the absorption near the edge is uncertain. If p, d or f levels of Pt form a band edge, spin–orbit coupling mixes them, which can brighten a weak or forbidden transition, though not one that parity forbids, and can shrink the spread between polarisations.", "Spin–orbit coupling, which is left out, widens the least direct gap by 0.08 eV, and may move the onsets by as much.", "The remaining notes are on the crystal's structure and ground state.", "In our tests on compounds of Rh, Ir, Pd, Pt or Au with oxygen or a halogen, so narrow a gap in r²SCAN was typically 45 to 65% narrower than HSE06's, which may itself be too wide."]}, "run_times": {"this_property": ["HSE06 single point with band energies (14 atoms, 75 k-points, bands at 7 k-points): 28 s on 16 vCPUs (Intel Xeon).", "r²SCAN single point with independent-particle optics (14 atoms, 180 k-points, 116 bands, k·p interpolation between the k-points): 2.5 min on 4 vCPUs (Intel Xeon).", "r²SCAN single point with independent-particle optics (14 atoms, 180 k-points, 1 k-point for the optics, 29 empty bands): 45 s on 4 vCPUs (Intel Xeon).", "Together these used 20 vCPU-minutes."]}}